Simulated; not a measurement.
{"formula": "MnB2S4O16", "space_group": "P2_1/c", "property": "electronic permittivity and Born charges", "method": {"name": "HSE06 perturbation theory, with the ions held, on the structure from r²SCAN+U (U = 1.7 eV on Mn), in its magnetic order", "program": "dft", "known_error": "In our tests of HSE06 on 15 magnetic insulators, beside four in which it gave no value or didn't finish, the electronic permittivity was typically 6% from the measured one, and no crystal's mean error was much over 10%, except in two compounds of Eu, whose values were 20 and 51% too high."}, "notes": ["The indices and the reflectance, at normal incidence, hold well below the gap and above the vibrations, and the polarisability is by Clausius and Mossotti's relation. A single permittivity is a mean over directions, and the single index and the reflectance follow from the mean electronic permittivity. The principal indices are listed lowest first, and the birefringence is their spread.", "Tensors have x along a and y in the plane of a and b, and a Born tensor is that of the atom at its site's listed position, with a row for each direction of the field. An element's sites are numbered in the structure's order.", "The structure's stability wasn't tested in HSE06.", "The remaining notes are on the crystal's structure and ground state.", "In our tests on oxides of divalent Mn or Ni, the gap in r²SCAN with a U was mostly too narrow, by up to 1.8 eV.", "r²SCAN+U can choose the wrong magnetic order, or give one to a crystal that really has none."], "values": {"electronic_permittivity": 2.4, "refractive_index": 1.55, "principal_refractive_indices": [1.54, 1.545, 1.564], "birefringence": 0.024, "reflectance_below_the_gap": 0.046, "electronic_polarisability_Å3_per_formula_unit": 21.4, "electronic_permittivity_tensor": [[2.41, 0, 0.04], [0, 2.39, 0], [0.04, 0, 2.41]], "born_charges_e": [{"site": "Mn", "mean": 2.74, "tensor": [[2.69, 0.14, -0.25], [0.24, 2.71, 0.28], [0.06, 0.04, 2.82]]}, {"site": "B", "mean": 2.73, "tensor": [[2.85, 0.09, 0.48], [-0.39, 2.8, 0.6], [0.54, -0.53, 2.56]]}, {"site": "S1", "mean": 3.71, "tensor": [[3.79, 0.25, -0.07], [-0.2, 3.37, 0.05], [-0.22, -0.45, 3.97]]}, {"site": "S2", "mean": 3.71, "tensor": [[3.63, -0.12, 0.55], [-0.55, 3.92, -0.21], [0.35, -0.1, 3.57]]}, {"site": "O1", "mean": -1.36, "tensor": [[-0.96, 0.22, 0.14], [0.38, -2.04, -0.51], [0.16, -0.35, -1.08]]}, {"site": "O2", "mean": -1.4, "tensor": [[-1.26, 0.04, 0.73], [0.06, -0.85, -0.1], [0.73, -0.1, -2.07]]}, {"site": "O3", "mean": -1.51, "tensor": [[-2.57, -0.38, -0.01], [-0.36, -1.0, -0.04], [-0.1, -0.12, -0.95]]}, {"site": "O4", "mean": -1.55, "tensor": [[-1.05, -0.31, -0.49], [-0.23, -1.18, -0.69], [-0.35, -0.61, -2.41]]}, {"site": "O5", "mean": -1.42, "tensor": [[-1.74, -0.57, -0.5], [-0.55, -1.38, -0.28], [-0.58, -0.37, -1.14]]}, {"site": "O6", "mean": -1.59, "tensor": [[-1.36, -0.9, 0], [-0.93, -2.53, -0.05], [-0.03, 0, -0.88]]}, {"site": "O7", "mean": -1.64, "tensor": [[-1.4, -0.65, -0.9], [-0.64, -1.56, -0.78], [-0.78, -0.89, -1.97]]}, {"site": "O8", "mean": -1.06, "tensor": [[-1.28, 0.16, 0.2], [0.07, -0.91, -0.12], [0.26, -0.16, -0.99]]}]}, "structure": {"cell": {"a": 8.148, "b": 7.937, "c": 9.979, "beta": 119.12}, "sites": [["Mn", "2a", 0, 0, 0], ["B", "4e", 0.2792, 0.025, 0.6395], ["S", "4e", 0.0415, 0.5866, 0.8552], ["S", "4e", 0.4384, 0.1696, 0.1509], ["O", "4e", 0.0411, 0.744, 0.9264], ["O", "4e", 0.0671, 0.5965, 0.723], ["O", "4e", 0.1395, 0.512, 0.1907], ["O", "4e", 0.1935, 0.0311, 0.4698], ["O", "4e", 0.2928, 0.042, 0.0824], ["O", "4e", 0.3589, 0.1869, 0.7051], ["O", "4e", 0.4144, 0.6103, 0.1889], ["O", "4e", 0.4798, 0.7262, 0.4381]], "relaxed_in": "r²SCAN+U (U = 1.7 eV on Mn)", "starting_structure": "a calculated one from the Open Quantum Materials Database"}, "ground_state": {"method": "r²SCAN+U", "program": "dft", "energy_above_hull_meV_per_atom": 0, "magnetic_order": "antiferromagnetic"}, "run_times": {"this_property": ["HSE06 single point (46 atoms, 6 k-points, spin-polarised): 48 s on 16 vCPUs (Intel Xeon).", "HSE06 DFPT permittivity and Born charges with their ground state (46 atoms, 6 k-points, further k-points of its own for the field's response, spin-polarised): 18 min on 32 vCPUs (Intel Xeon).", "Together these used 9.9 vCPU-hours."]}}